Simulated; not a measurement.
{"formula": "Sr4SbSe2", "space_group": "Cmcm", "property": "electric field gradients and quadrupole couplings", "method": {"name": "r²SCAN+rVV10", "program": "dft", "known_error": "In our tests on 74 crystals, none a known magnet or with a U, 83 quadrupole couplings lay typically 10% from the measured ones, but small ones can be far off, and in four salts with nearly degenerate d orbitals Fe's Mössbauer splittings were mostly 1.6 to 3 times too large."}, "notes": ["The gradients are for atoms at rest. Vzz is the tensor's principal value of largest size. A coupling is the size of eQVzz/h, for the isotope's tabulated quadrupole moment Q (Stone, IAEA, INDC(NDS)-0833, 2021). A site's number counts its element's sites in the structure's order.", "Spin–orbit coupling is left out, which can move the gradients at and beside Sb. In our tests it moved some heavy elements' by next to nothing, and Bi's in Bi₂Se₃ by over half.", "The gradients are those of the magnetic state, whose order, uneven filling of the orbitals or slight distortion can give a site a gradient or an asymmetry that the structure's symmetry forbids. Where it makes a site's atoms differ, the largest is given. An NQR line leaves out the hyperfine field of that order, which would split it.", "The remaining notes are on the crystal's structure and ground state.", "r²SCAN+rVV10 can give a metal moments that are too large, or that the real one lacks, and can choose the wrong order."], "caution": "Some of these results are doubtful; see the notes after them.", "structure": {"cell": {"a": 4.529, "b": 14.444, "c": 14.838}, "sites": [["Sr", "4a", 0, 0, 0], ["Sr", "4c", 0, 0.4448, 0.25], ["Sr", "8f", 0, 0.2706, 0.625], ["Sb", "4c", 0, 0.1118, 0.25], ["Se", "8f", 0, 0.3661, 0.0566]], "relaxed_in": "r²SCAN+rVV10", "starting_structure": "a calculated one from the Alexandria database"}, "values": {"sites": {"Sr1": {"Vzz_1e21_V_per_m2": 7.68, "asymmetry": 0.25, "isotope": "87Sr", "quadrupole_coupling_size_MHz": 56.7, "highest_NQR_line_MHz": 9.4}, "Sr2": {"Vzz_1e21_V_per_m2": -0.9, "asymmetry": 0.41, "isotope": "87Sr", "quadrupole_coupling_size_MHz": 6.66, "highest_NQR_line_MHz": 1.09}, "Sr3": {"Vzz_1e21_V_per_m2": 1.53, "asymmetry": 0.87, "isotope": "87Sr", "quadrupole_coupling_size_MHz": 11.3, "highest_NQR_line_MHz": 1.76}, "Sb": {"Vzz_1e21_V_per_m2": -14.0, "asymmetry": 0.78, "Vzz_axis": "along a", "isotope": "121Sb", "quadrupole_coupling_size_MHz": 184, "highest_NQR_line_MHz": 50.4}, "Se": {"Vzz_1e21_V_per_m2": 1.89, "asymmetry": 0.15}}}, "ground_state": {"method": "r²SCAN+rVV10", "program": "dft", "energy_above_hull_meV_per_atom": 71, "magnetic_order": "ferromagnetic", "kind_of_order_is_decided_in_this_method": false}, "notes_on_the_results": {"notes": ["By Löwdin's projections, Sb's p orbital along the axis of Vzz holds 1.40 electrons, and the two across it 1.33 each on average. These counts move charge from anions to cations, so they compare only between sites with like neighbours, and to about 0.03 electron. In our tests an imbalance of under 0.2 electron followed the gradient poorly.", "At Sr1, Sr2, Sr3 and Se, a coarser mesh of k-points may change the gradient by up to a quarter, or by 0.04 × 10²¹ V/m² where it is small.", "Where the asymmetry is near 1, Vzz's sign and axis say little.", "The remaining notes are on the crystal's structure and ground state.", "The magnetic order is undecided, since a rougher run with opposed spins, which are slight within the atomic spheres, ended near or below parallel spins and wasn't followed up.", "The ground state's bands, in r²SCAN+rVV10, touch or overlap only slightly, and that functional can close a real gap."]}, "run_times": {"this_property": ["r²SCAN+rVV10 single point with electric field gradients, 2 runs (14 atoms, spin-polarised): 78 s (192 k-points) and 2.9 min (450 k-points) on 16 vCPUs (Intel Xeon).", "r²SCAN+rVV10 single point (14 atoms, 192 k-points, spin-polarised): 87 s on 16 vCPUs (Intel Xeon).", "Together these used 90 vCPU-minutes."]}}